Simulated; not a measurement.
{"formula": "TbCo6Ge6", "space_group": "P6/mmm", "property": "magnetic moments under pressure", "method": {"name": "r²SCAN, from cells of slightly less and more volume with the shape and atoms relaxed, at 0 K", "program": "our DFT code", "known_error": "In our tests of r²SCAN on three strongly magnetic metals, the net moment's fall with pressure was within 12% of the measured one in two of them, but three times too small in YFe₂, and in 29 crystals whose d ln m/d ln V was 1 or more, another meta-GGA found no magnetic order in half, and typically differed by a factor of two in the rest; none of those tests used our PAW files with 4f in the core."}, "notes": ["The remaining notes are on the crystal's structure and ground state.", "A real form can lie above another if it is made at high pressure or temperature. DFT can also misrank two forms, as r²SCAN puts rutile above anatase, and hcp Co above bcc.", "Tb is calculated as trivalent, with its 4f electrons held in the core, so their moment and levels are left out. Its PAW file is pslibrary's, regenerated with an added f projector that was set by agreement with VASP.", "r²SCAN puts the magnetic metals Cr, Fe and Co too low in energy beside many of their compounds, so one that has been made can seem unstable, most of all where that element is among its competing phases.", "A non-collinear magnetic order, of which none was calculated, may be lower.", "r²SCAN can give a metal moments that are too large, or that the real one lacks, and can choose the wrong order."], "caution": "Some of these results are doubtful; see the notes after them.", "values": {"log_moment_slope_with_log_volume": 7.69, "hydrostatic_bulk_modulus_GPa": 142}, "structure": {"cell": {"a": 5.074, "c": 7.79}, "sites": [["Tb", "1a", 0, 0, 0], ["Co", "6i", 0.5, 0, 0.2513], ["Ge", "2c", "1/3", "2/3", 0], ["Ge", "2d", "1/3", "2/3", 0.5], ["Ge", "2e", 0, 0, 0.3458]], "relaxed_in": "r²SCAN", "starting_structure": "a calculated one from the Materials Project"}, "ground_state": {"method": "r²SCAN", "program": "our DFT code", "energy_above_hull_meV_per_atom": 85, "magnetic_order_without_4f_moments": "antiferromagnetic"}, "notes_on_the_results": {"notes": ["With 2% less and more volume (steps of 0.02 in ln V), and the shape and atoms relaxed, in the same magnetic order, the pressure changes by +2.98 and −2.69 GPa, which is a bulk modulus of 142 GPa. Each 1% of volume changes a by 0.38% and c by 0.24%.", "The integral of the spin density's size, which is 0.37 μB per atom, changes by −16.50% when squeezed and by +14.25% when stretched, so d ln m/d ln V is 7.69.", "Its elastic constants didn't settle whether the structure is mechanically stable, and these results are for it with its symmetry kept.", "The remaining notes are on the crystal's structure and ground state.", "Another structure of this formula, one built by analogy with a form of TbFe₆Ge₆, in space group Cmc2_1, lies 6 meV per atom below the crystal."]}, "run_times": {"this_property": ["Our DFT code, r²SCAN relaxation in a fixed cell, 6 runs (13 atoms, 480 k-points, spin-polarised, 3 steps): 68 to 93 s each on 16 vCPUs (AMD EPYC), summing to 7.7 min."]}}